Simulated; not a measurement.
{"formula": "BaEu2PdO5", "space_group": "P4/mbm", "property": "electric field gradients and quadrupole couplings", "method": {"name": "r²SCAN", "program": "dft", "known_error": "In our tests on 74 crystals, none a known magnet or with a U, 83 quadrupole couplings lay typically 10% from the measured ones, but small ones can be far off, and in four salts with nearly degenerate d orbitals Fe's Mössbauer splittings were mostly 1.6 to 3 times too large."}, "notes": ["The gradients are for atoms at rest. Vzz is the tensor's principal value of largest size. A coupling is the size of eQVzz/h, for the isotope's tabulated quadrupole moment Q (Stone, IAEA, INDC(NDS)-0833, 2021). A site's number counts its element's sites in the structure's order.", "Spin–orbit coupling is left out, which can move the gradients at and beside Eu. In our tests it moved some heavy elements' by next to nothing, and Bi's in Bi₂Se₃ by over half.", "The gradients are those of the magnetic state, whose order, uneven filling of the orbitals or slight distortion can give a site a gradient or an asymmetry that the structure's symmetry forbids. Where it makes a site's atoms differ, the largest is given. An NQR line leaves out the hyperfine field of that order, which would split it.", "The remaining notes are on the crystal's structure and ground state.", "r²SCAN puts Eu's filled 4f levels too high, which narrows the gap of a compound of divalent Eu or closes it, and its volume can be 5% too small. It also binds trivalent Eu too weakly, by about 0.6 eV for each Eu atom beyond its usual error, in our test against measurement.", "Beside the open 4f shell of trivalent Ce, Eu or Yb, the gap in r²SCAN usually opens at the 4f levels, and was 4 to 8 times too narrow in our tests on five oxides.", "r²SCAN can choose the wrong magnetic order, or give one to a crystal that really has none."], "caution": "The crystal's structure or ground state is in some doubt; see the notes after the results.", "values": {"sites": {"Ba": {"Vzz_1e21_V_per_m2": -5.81, "asymmetry": 0.24, "isotope": "137Ba", "quadrupole_coupling_size_MHz": 33.2, "highest_NQR_line_MHz": 16.8}, "Eu": {"Vzz_1e21_V_per_m2": null}, "Pd": {"Vzz_1e21_V_per_m2": null}, "O1": {"Vzz_1e21_V_per_m2": -2.7, "asymmetry": 0.55, "Vzz_axis": "along c", "isotope": "17O", "quadrupole_coupling_size_MHz": 1.67, "highest_NQR_line_MHz": 0.475}, "O2": {"Vzz_1e21_V_per_m2": 6.86, "asymmetry": 0.24, "Vzz_axis": "towards a neighbouring Pd", "isotope": "17O", "quadrupole_coupling_size_MHz": 4.25, "highest_NQR_line_MHz": 1.26}}}, "structure": {"cell": {"a": 6.651, "c": 5.909}, "sites": [["Ba", "2a", 0, 0, 0], ["Eu", "4h", 0.1752, 0.6752, 0.5], ["Pd", "2d", 0, 0.5, 0], ["O", "2b", 0, 0, 0.5], ["O", "8k", 0.358, 0.858, 0.25]], "relaxed_in": "r²SCAN", "starting_structure": "a measured one from the Crystallography Open Database"}, "ground_state": {"method": "r²SCAN", "program": "dft", "energy_above_hull_meV_per_atom": 0, "magnetic_order": "ferromagnetic", "kind_of_order_is_decided_in_this_method": false}, "notes_on_the_results": {"notes": ["In 10²¹ V/m², Vzz comes out as −8.26 (asymmetry 0.17) at Eu. That isn't given as a value, since the f shell isn't half full, and this calculation can't be relied on for which of its orbitals are filled.", "In 10²¹ V/m², Vzz comes out as +2.31 (asymmetry 0.32) at Pd. That isn't given as a value, since it's what is left of large parts that cancel, on which our codes have disagreed.", "By Löwdin's projections, O1's p orbital along the axis of Vzz holds 1.69 electrons, and the two across it 1.61 each on average; O2's p orbital along the axis of Vzz holds 1.53 electrons, and the two across it 1.70 each on average. These counts move charge from anions to cations, so they compare only between sites with like neighbours, and to about 0.03 electron. In our tests an imbalance of under 0.2 electron followed the gradient poorly.", "The remaining notes are on the crystal's structure and ground state.", "Its Eu has a moment of about 6 μB, which marks it as trivalent, or nearly so. The real trivalent ion has no moment in its ground state, since its orbital moment, which is left out here, cancels its spin. r²SCAN also puts its one empty majority-spin 4f level at or just above the Fermi level, which closes any real gap or makes it far too narrow.", "The magnetic order is undecided, since an order that lay near or below parallel spins in rougher runs has no final run on this structure.", "A distortion to a lower symmetry shifts atoms by up to 0.03 Å, which is averaged out in the structure that is given."]}, "run_times": {"this_property": ["r²SCAN single point with electric field gradients, 2 runs (36 atoms, spin-polarised): 2.8 min (100 k-points) and 4.3 min (192 k-points) on 16 vCPUs (AMD EPYC).", "r²SCAN single point (36 atoms, 180 k-points, spin-polarised): 5.1 min on 16 vCPUs (AMD EPYC).", "Together these used 3.2 vCPU-hours."]}}